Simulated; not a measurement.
{"series": "Liners between two crystals of RhAl(110)", "what_changes": "the liner, which is one sheet, a film of about 1 nm, or a few such films", "about": "These values are gathered from the members' own records, and the series may have further members that aren't given here. A pair of members is compared in the methods that have both. The methods disagree on it if two put it in opposite orders, each by more than any stated margin, and it's otherwise too close to tell if one is within that margin. Signs are counted likewise. A percentage is null where the mean size is within the margin. Agreement between methods doesn't show that they're right.", "quantities": [{"quantity": "the specific resistance at 300 K, in fΩ m²", "methods_and_checks": [{"for": ["4 atomic planes of Ru(0001)", "4 atomic planes of Ta(110)", "4 atomic planes of TiN(001)", "7 atomic planes of N-terminated TiN(111)", "7 atomic planes of N-terminated rock-salt TaN(111)", "7 atomic planes of Ta-terminated rock-salt TaN(111)", "7 atomic planes of Ti-terminated TiN(111)", "one sheet of graphene"], "about": "Landauer transmission at zero bias between perfect leads, by plane-wave DFT, with every method on one structure. The value is 1/G − (1/G₁ + 1/G₂)/2, where G₁ and G₂ are the ballistic conductances of the two leads alone. This method missed its lab check. On sharp joins of 27 pairs of elemental metals, the main method differed from the resistances measured in cold, mostly sputtered multilayers by a factor of 1.8 on average, with 16 too high, and several off by over threefold. A magnet counted by a quarter of the sum of its two spins' resistances. Without the 4 pairs that mix most in those samples the mean factor was 1.6. Where two pairs' measurements differ by over 75%, it ordered them rightly 83% of the time. Through a layer of h-BN it was many orders of magnitude under the one measurement, whose transferred sheet may not have been in clean contact. We found no usable measurement for a conducting liner, a residue or a compound's join."}, {"for": ["about 10 Å of melt-quenched TaN", "about 10 Å of melt-quenched TiN"], "about": "Landauer transmission at zero bias between perfect leads, by plane-wave DFT, with every method on one structure. The value is 1/G − (1/G₁ + 1/G₂)/2, where G₁ and G₂ are the ballistic conductances of the two leads alone. Each quenched film is another random sample. In our first ten, a film's three samples spanned a median 19% in resistance, and 5% (but up to 42%) in rigid work. So a difference of that size between members may be chance, however well the methods agree on it. This method missed its lab check. On sharp joins of 27 pairs of elemental metals, the main method differed from the resistances measured in cold, mostly sputtered multilayers by a factor of 1.8 on average, with 16 too high, and several off by over threefold. A magnet counted by a quarter of the sum of its two spins' resistances. Without the 4 pairs that mix most in those samples the mean factor was 1.6. Where two pairs' measurements differ by over 75%, it ordered them rightly 83% of the time. Through a layer of h-BN it was many orders of magnitude under the one measurement, whose transferred sheet may not have been in clean contact. We found no usable measurement for a conducting liner, a residue or a compound's join."}], "members": [{"member": "4 atomic planes of Ru(0001)", "note": "5:10:5 cells of RhAl:Ru:RhAl, with their closest rows 0° apart and strains of up to 3.3%.", "r²SCAN": 3.98, "PBEsol": 3.82, "LAK": 4.2}, {"member": "4 atomic planes of Ta(110)", "note": "4:6:4 cells of RhAl:Ta:RhAl, with their closest rows 16° apart and strains of up to 2.7%.", "r²SCAN": 7.94, "PBEsol": 6.58, "LAK": 10.4}, {"member": "4 atomic planes of TiN(001)", "note": "7:10:7 cells of RhAl:TiN:RhAl, with their closest rows of metal atoms 9° apart and strains of up to 1.0%.", "r²SCAN": 6.69, "PBEsol": 6.01, "LAK": 7.29}, {"member": "7 atomic planes of N-terminated TiN(111)", "note": "6:10:6 cells of RhAl:TiN:RhAl, with their closest rows of metal atoms 19° apart and strains of up to 1.7%. Other forms, in r²SCAN: 5.37 (0.02 J/m² higher).", "r²SCAN": 5.57, "PBEsol": 5.02, "LAK": 6.14}, {"member": "7 atomic planes of N-terminated rock-salt TaN(111)", "note": "8:12:8 cells of RhAl:TaN:RhAl, with their closest rows of metal atoms 7° apart and strains of up to 2.9%. At the TaN's face with the lower RhAl, 4 of the outer plane's 12 Ta atoms in a repeat lie 1.8 to 1.9 Å out from their sites, beyond the outer N plane's mean height. So that face is N-terminated only as it was cut. At the TaN's face with the upper RhAl, 4 of the outer plane's 12 Ta atoms in a repeat lie 1.8 to 1.9 Å out from their sites, beyond the outer N plane's mean height. So that face is N-terminated only as it was cut. In single points by PBEsol, a form with whole crystals is lower. The TaN is partly rebuilt, with its atoms 0.4 Å from its crystal's sites on average, and up to 1.9 Å. Other forms, in r²SCAN: 59.2 (0.01 J/m² higher) and 15.4 (0.38 J/m² higher, the lowest with whole crystals).", "r²SCAN": 50.0, "PBEsol": 42.6, "LAK": 54.1}, {"member": "7 atomic planes of Ta-terminated rock-salt TaN(111)", "note": "8:12:8 cells of RhAl:TaN:RhAl, with their closest rows of metal atoms 7° apart and strains of up to 2.9%. The TaN is buckled or distorted, with its atoms 0.3 Å from its crystal's sites on average, and up to 0.7 Å. These values are for the TaN's ideal Ta face. The lowest form that we found with N moved out from beneath such a face (1 N at the lower face, where each plane has 12 sites) is 0.07 J/m² higher in r²SCAN (1.7% of that interface's work).", "r²SCAN": 11.9, "PBEsol": 11.5, "LAK": 11.5}, {"member": "7 atomic planes of Ti-terminated TiN(111)", "note": "6:10:6 cells of RhAl:TiN:RhAl, with their closest rows of metal atoms 19° apart and strains of up to 1.7%. Other forms, in r²SCAN: 7.66 (0.01 J/m² higher).", "r²SCAN": 7.85, "PBEsol": 7.49, "LAK": 8.3}, {"member": "about 10 Å of melt-quenched TaN", "note": "The film is disordered, apart from any layering: in its most ordered slice of 16 heavy atoms, the strongest Bragg peak off the normal has 0.76 of a lattice's amplitude, against 0.70 for random places. Of its 31 N atoms, the lower lead bonds to 4 and the upper to none. Other samples, in r²SCAN: 9.71 (0.04 J/m² higher) and 12 (0.13 J/m² higher).", "r²SCAN": 10.5, "PBEsol": 9.49, "LAK": 11.4}, {"member": "about 10 Å of melt-quenched TiN", "note": "The film is disordered, apart from any layering: in its most ordered slice of 16 heavy atoms, the strongest Bragg peak off the normal has 0.84 of a lattice's amplitude, against 0.69 for random places. Of its 34 N atoms, the lower lead bonds to 4 and the upper to 2. Other samples, in r²SCAN: 9.99 (0.05 J/m² higher) and 12.5 (0.21 J/m² higher).", "r²SCAN": 10.8, "PBEsol": 9.65, "LAK": 11.3}, {"member": "one sheet of graphene", "note": "5:12:5 cells of RhAl:C:RhAl, with their closest rows (zigzag in the sheet) 5° apart and strains of up to 0.6%.", "r²SCAN": 103.0, "PBEsol": 83.0, "LAK": 125.0}], "agreement": {"margin": 0.02, "all methods": {"on_each_member's_sign": {"agree": 10, "disagree": 0}, "on_each_pair's_order": {"agree": 43, "disagree": 2}}, "PBEsol against r²SCAN": {"on_each_member's_sign": {"agree": 10, "disagree": 0}, "on_each_pair's_order": {"agree": 44, "disagree": 1}, "mean_difference": -3.31, "mean_absolute_difference_as_percent_of_the_mean_size": 15.2, "mean_absolute_difference_in_changes_between_members_as_percent_of_their_mean_size": 18.9}, "LAK against r²SCAN": {"on_each_member's_sign": {"agree": 10, "disagree": 0}, "on_each_pair's_order": {"agree": 44, "disagree": 1}, "mean_difference": 3.14, "mean_absolute_difference_as_percent_of_the_mean_size": 14.8, "mean_absolute_difference_in_changes_between_members_as_percent_of_their_mean_size": 19.4}}}, {"quantity": "the work of adhesion (the least, where several interfaces were parted), in J/m²", "methods_and_checks": ["Plane-wave DFT, at 0 K, with the other methods as single points. Works of adhesion missed our lab check, on 12 similar pairs, nearly all with Cu. Clean cells at 0 K differed from the measurements, most of which were made hot, by 99% of their size on average (10 too high)."], "members": [{"member": "4 atomic planes of Ru(0001)", "note": "5:10:5 cells of RhAl:Ru:RhAl, with their closest rows 0° apart and strains of up to 3.3%.", "r²SCAN": 3.94, "PBEsol": 4.2, "RPBE": 3.27}, {"member": "4 atomic planes of Ta(110)", "note": "4:6:4 cells of RhAl:Ta:RhAl, with their closest rows 16° apart and strains of up to 2.7%.", "r²SCAN": 4.08, "PBEsol": 4.11, "RPBE": 3.42}, {"member": "4 atomic planes of TiN(001)", "note": "7:10:7 cells of RhAl:TiN:RhAl, with their closest rows of metal atoms 9° apart and strains of up to 1.0%.", "r²SCAN": 1.4, "PBEsol": 1.49, "RPBE": 0.86}, {"member": "7 atomic planes of N-terminated TiN(111)", "note": "6:10:6 cells of RhAl:TiN:RhAl, with their closest rows of metal atoms 19° apart and strains of up to 1.7%.", "r²SCAN": 2.1, "PBEsol": 2.57, "RPBE": 1.41}, {"member": "7 atomic planes of N-terminated rock-salt TaN(111)", "note": "8:12:8 cells of RhAl:TaN:RhAl, with their closest rows of metal atoms 7° apart and strains of up to 2.9%. At the TaN's face with the lower RhAl, 4 of the outer plane's 12 Ta atoms in a repeat lie 1.8 to 1.9 Å out from their sites, beyond the outer N plane's mean height. So that face is N-terminated only as it was cut. At the TaN's face with the upper RhAl, 4 of the outer plane's 12 Ta atoms in a repeat lie 1.8 to 1.9 Å out from their sites, beyond the outer N plane's mean height. So that face is N-terminated only as it was cut. In single points by PBEsol, a form with whole crystals is lower. The TaN is partly rebuilt, with its atoms 0.4 Å from its crystal's sites on average, and up to 1.9 Å. Its work is counted to the lower of two forms of the bare TaN, rebuilt or as cut, and so needn't be that of a quick cleavage. No cut within the TaN was tried, and one may be weaker.", "r²SCAN": 1.28, "PBEsol": 1.16, "RPBE": 0.88}, {"member": "7 atomic planes of Ta-terminated rock-salt TaN(111)", "note": "8:12:8 cells of RhAl:TaN:RhAl, with their closest rows of metal atoms 7° apart and strains of up to 2.9%. The TaN is buckled or distorted, with its atoms 0.3 Å from its crystal's sites on average, and up to 0.7 Å. These values are for the TaN's ideal Ta face. The lowest form that we found with N moved out from beneath such a face (1 N at the lower face, where each plane has 12 sites) is 0.07 J/m² higher in r²SCAN (1.7% of that interface's work).", "r²SCAN": 4.21, "PBEsol": 4.37, "RPBE": 3.56}, {"member": "7 atomic planes of Ti-terminated TiN(111)", "note": "6:10:6 cells of RhAl:TiN:RhAl, with their closest rows of metal atoms 19° apart and strains of up to 1.7%.", "r²SCAN": 3.84, "PBEsol": 4.0, "RPBE": 3.27}, {"member": "one sheet of graphene", "note": "5:12:5 cells of RhAl:C:RhAl, with their closest rows (zigzag in the sheet) 5° apart and strains of up to 0.6%.", "r²SCAN+rVV10": 0.45, "rev-vdW-DF2": 0.38, "vdW-DF-cx": 0.43}], "agreement": {"margin": 0.05, "all methods": {"on_each_member's_sign": {"agree": 8, "disagree": 0}, "on_each_pair's_order": {"agree": 18, "disagree": 1, "too_close_to_tell": 2}}, "PBEsol against r²SCAN": {"on_each_member's_sign": {"agree": 7, "disagree": 0}, "on_each_pair's_order": {"agree": 20, "disagree": 1}, "mean_difference": 0.15, "mean_absolute_difference_as_percent_of_the_mean_size": 6.2, "mean_absolute_difference_in_changes_between_members_as_percent_of_their_mean_size": 14.4}, "RPBE against r²SCAN": {"on_each_member's_sign": {"agree": 7, "disagree": 0}, "on_each_pair's_order": {"agree": 19, "disagree": 0, "too_close_to_tell": 2}, "mean_difference": -0.597, "mean_absolute_difference_as_percent_of_the_mean_size": 20.0, "mean_absolute_difference_in_changes_between_members_as_percent_of_their_mean_size": 7.6}}}, {"quantity": "the least rigid work of separation that was found, in J/m²", "methods_and_checks": ["Plane-wave DFT, at 0 K, with the other methods as single points. Each quenched film is another random sample. In our first ten, a film's three samples spanned a median 19% in resistance, and 5% (but up to 42%) in rigid work. So a difference of that size between members may be chance, however well the methods agree on it. The stack is parted at the weakest rigid cut that was found, which may run through the film, along one of its faces or just inside a lead. The rigid work of separation leaves each half's atoms as they were. Works of adhesion missed our lab check, on 12 similar pairs, nearly all with Cu. Clean cells at 0 K differed from the measurements, most of which were made hot, by 99% of their size on average (10 too high)."], "members": [{"member": "about 10 Å of melt-quenched TaN", "note": "The film is disordered, apart from any layering: in its most ordered slice of 16 heavy atoms, the strongest Bragg peak off the normal has 0.76 of a lattice's amplitude, against 0.70 for random places. Of its 31 N atoms, the lower lead bonds to 4 and the upper to none. The cut parts the whole film cleanly from the lower lead. Other samples, in r²SCAN: 3.51 and 2.86.", "r²SCAN": 2.71, "PBEsol": 2.89, "RPBE": 2.14}, {"member": "about 10 Å of melt-quenched TiN", "note": "The film is disordered, apart from any layering: in its most ordered slice of 16 heavy atoms, the strongest Bragg peak off the normal has 0.84 of a lattice's amplitude, against 0.69 for random places. Of its 34 N atoms, the lower lead bonds to 4 and the upper to 2. The cut parts the whole film cleanly from the lower lead. Other samples, in r²SCAN: 3.01 and 2.53.", "r²SCAN": 2.66, "PBEsol": 2.84, "RPBE": 2.09}], "agreement": {"margin": 0.05, "all methods": {"on_each_member's_sign": {"agree": 2, "disagree": 0}, "on_each_pair's_order": {"agree": 0, "disagree": 0, "too_close_to_tell": 1}}, "PBEsol against r²SCAN": {"on_each_member's_sign": {"agree": 2, "disagree": 0}, "on_each_pair's_order": {"agree": 0, "disagree": 0, "too_close_to_tell": 1}, "mean_difference": 0.18, "mean_absolute_difference_as_percent_of_the_mean_size": 6.7, "mean_absolute_difference_in_changes_between_members_as_percent_of_their_mean_size": null}, "RPBE against r²SCAN": {"on_each_member's_sign": {"agree": 2, "disagree": 0}, "on_each_pair's_order": {"agree": 0, "disagree": 0, "too_close_to_tell": 1}, "mean_difference": -0.57, "mean_absolute_difference_as_percent_of_the_mean_size": 21.2, "mean_absolute_difference_in_changes_between_members_as_percent_of_their_mean_size": null}}}]}